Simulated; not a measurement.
{"formula": "Ca2Cu3O5", "space_group": "Cmmm", "property": "effective masses", "method": {"name": "r²SCAN without spin–orbit coupling or phonons, as the bare bands' conductivity masses, averaged over each edge's carriers at 300 K", "program": "The DFT code and BoltzTraP2 26.3.1", "known_error": "We have no test on magnets, whose masses depend strongly on the functional."}, "notes": ["A carrier's mass is the harmonic mean over directions.", "The distance to the next band is the least at one k-point, among the states within 0.1 eV of the edge.", "The masses are averaged over magnetic domains.", "The moments are held in their order, which a real crystal may have lost at 300 K. Another order, even of nearly the same energy, can halve or double a heavy mass.", "Values are capped at 50 mₑ. A heavier mass is only rough, and the interpolation's noise can make it far too light.", "The remaining notes are on the crystal's structure and ground state.", "r²SCAN can choose the wrong magnetic order, or give one to a crystal that really has none."], "caution": "Some of these results are doubtful; see the notes after them.", "values": {"electron_mass_mₑ": 2.5, "electron_masses_by_direction_mₑ": {"along a": 1.1, "along b": 5.4, "along c": 11}, "electron_density_of_states_mass_mₑ": 7.2, "effective_density_of_conduction_states_at_300_K_per_cm3": 4.8e+20, "distance_to_the_next_conduction_band_of_its_spin_eV": 0.71, "hole_mass_mₑ": 0.77, "hole_masses_by_direction_mₑ": {"along a": 0.33, "along b": 1.1, "along c": "over 50"}, "hole_density_of_states_mass_mₑ": 3.7, "effective_density_of_valence_states_at_300_K_per_cm3": 1.8e+20, "distance_to_the_next_valence_band_of_its_spin_eV": 0.2}, "structure": {"cell": {"a": 3.857, "b": 19.075, "c": 3.193}, "sites": [["Ca", "4i", 0, 0.1005, 0], ["Cu", "2c", 0.5, 0, 0.5], ["Cu", "4j", 0, 0.3004, 0.5], ["O", "2d", 0, 0, 0.5], ["O", "4j", 0, 0.2, 0.5], ["O", "4j", 0, 0.3999, 0.5]], "relaxed_in": "r²SCAN", "starting_structure": "a calculated one, made by putting other elements into a structure from the Materials Project or the Crystallography Open Database and relaxing it with the learned potential PET-OMat"}, "ground_state": {"method": "r²SCAN", "program": "dft", "energy_above_hull_meV_per_atom": 28, "magnetic_order": "antiferromagnetic"}, "notes_on_the_results": {"notes": ["Holes: 0.33 mₑ along a, 1.14 along b and 690 along c, with a harmonic mean of 0.77. Their density-of-states mass, with all bands and valleys, is 3.73 mₑ. At the edge's own wavevector, the next band of its spin lies 0.34 eV lower. Among the states within 0.1 eV of the edge, that vertical distance falls to about 0.20 eV.", "The gap of these bands, 0.66 eV, is well under HSE06's, 2.77, but HSE06 can overstate the gaps of such compounds, so either may be the nearer.", "The magnetic cell is twice as large as the crystal's primitive cell. That folds the bands, so the next band can be the same one, brought from another wavevector.", "The remaining notes are on the crystal's structure and ground state.", "Learned potentials relaxed some other structures of this formula and put them higher, and DFT didn't calculate them, so one may still be lower.", "Without a U, the gap in r²SCAN of a compound with moments on an open d shell can be several times too narrow."]}, "run_times": {"this_property": ["r²SCAN single point with band energies, 6 runs (20 atoms, 192 k-points, spin-polarised): from 20 s (bands at 70 k-points) to 76 s (bands at 285 k-points) on 16 vCPUs, summing to 5.4 min.", "BoltzTraP2, band interpolation and Boltzmann transport (20 atoms, 8 bands, 584 irreducible k-points): 7 s on 4 vCPUs (AMD EPYC).", "Together these used 86 vCPU-minutes."]}}